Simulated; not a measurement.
{"formula": "BaCrO4", "space_group": "Pnma", "property": "vacancy", "of": {"defect": "O vacancy", "charge": 0}, "method": {"name": "r²SCAN supercell, relaxed in a fixed cell", "program": "dft", "known_error": "In 25 pure metals the vacancy's energy was 0.3 eV from the measured one on average and up to 1.1 eV off, and O's in twelve oxides 0.8 eV and up to 1.9; no alloy or metallic compound was checked, and of magnetic compounds only two oxides, whose O vacancies were 0.3 and 0.9 eV too high."}, "notes": ["Only the neutral defect was calculated, though in a crystal with a gap a charged one may cost less.", "An element's sites are numbered in the order in which the structure lists them.", "The remaining notes are on the crystal's structure and ground state.", "In a chromate or an alkali metal's vanadate, the gap in r²SCAN can be too wide, as four were by 15 to 23% in our tests."], "structure": {"cell": {"a": 9.104, "b": 5.534, "c": 7.335}, "sites": [["Ba", "4c", 0.1836, 0.25, 0.1558], ["Cr", "4c", 0.058, 0.25, 0.6938], ["O", "4c", 0.1824, 0.25, 0.5335], ["O", "4c", 0.3908, 0.25, 0.8858], ["O", "8d", 0.0815, 0.0092, 0.8222]], "relaxed_in": "r²SCAN", "starting_structure": "a calculated one from the Materials Project"}, "values": {"formation_energy_with_its_atom_put_in_its_element_eV": null, "element_as": null, "change_of_net_moment_muB": null}, "ground_state": {"method": "r²SCAN", "program": "dft", "energy_above_hull_meV_per_atom": 0, "magnetic_order": "none"}, "notes_on_the_results": {"notes": ["Its energy isn't settled. Of the 61 atoms over 5.0 Å away, it moves 1 by more than the 0.5 Å that is allowed. The largest such move is O's 1.06 Å, so the supercell may be too small for it, or the crystal unstable. In a supercell of 96 atoms that repeats every 11.7 Å, the calculation gave 3.46 eV for the vacancy on O3, against O₂ molecules. The vacancy is set against the supercell relaxed without it, which lies 0.05 eV under the undistorted crystal. The cell's net moment changed by 2.00 μB. A lone vacancy's energy in this crystal may be very different, so nothing here counts as a value. A learned potential (PET-OMat) gave DFT its first guess."]}, "run_times": {"this_property": ["The learned potential PET-OMat, relaxations of a supercell with a vacancy (95 atoms, 3 defect positions): 5.0 min on 16 vCPUs (AMD EPYC).", "r²SCAN relaxation in a fixed cell, 12 runs (4 k-points): from 34 s (95 atoms, 6 steps) to 2.4 min (95 atoms, spin-polarised, 11 steps) on 16 vCPUs (AMD EPYC), summing to 14 min.", "r²SCAN single point, 22 runs: from 35 s (95 atoms, 4 k-points, spin-polarised) to 2.5 min (95 atoms, 16 k-points, spin-polarised) on 16 vCPUs (AMD EPYC), summing to 25 min.", "r²SCAN single point, 2 runs (24 atoms): 12 s (16 k-points) and 20 s (64 k-points) on 4 vCPUs (AMD EPYC).", "Together these used 12 vCPU-hours.", "Its runs, timed or not, include those on the perfect crystal, but not any shared ones behind its element's energy."]}}